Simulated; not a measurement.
{"formula": "Ba2InSbSe5", "space_group": "Cmc2_1", "property": "surface energy and band edges", "of": {"face": "(0 1 0)", "termination": "SbSe, with Se at 0.53 Å beneath it as cut"}, "method": {"name": "r²SCAN+rVV10 on a slab", "program": "dft"}, "notes": ["The cut breaks 7.1 Ba–Se (3.25 to 3.52 Å) and 3.5 Sb–Se (2.61 Å) bonds per nm², for the two new faces together.", "The slab is bare and stoichiometric. A learned potential (PET-OMat) chose its cut and starting positions, from which r²SCAN+rVV10 relaxed it, with its middle held.", "The values leave out spin–orbit coupling.", "The remaining notes are on the crystal's structure and ground state.", "Without spin–orbit coupling, a narrow gap in r²SCAN+rVV10 of a compound of Sb, Te, Hg or Tl can be too wide as well as too narrow."], "caution": "Some of these results are doubtful; see the notes after them.", "values": {"surface_energy_J_per_m2": null, "ionisation_energy_eV": null, "electron_affinity_eV": null}, "structure": {"cell": {"a": 4.304, "b": 19.022, "c": 13.157}, "sites": [["Ba", "4a", 0, 0.1134, 0], ["Ba", "4a", 0, 0.1297, 0.3788], ["In", "4a", 0, 0.4393, 0.2418], ["Sb", "4a", 0, 0.218, 0.6658], ["Se", "4a", 0, 0.0439, 0.6306], ["Se", "4a", 0, 0.2836, 0.0252], ["Se", "4a", 0, 0.3104, 0.3213], ["Se", "4a", 0, 0.3545, 0.687], ["Se", "4a", 0, 0.4963, 0.9121]], "relaxed_in": "r²SCAN+rVV10", "starting_structure": "a measured one from the Crystallography Open Database", "slab": {"atoms": 54, "thickness_A": 28.5, "surface_cell": {"a": 4.3, "b": 13.16, "gamma": 90.0}}}, "ground_state": {"method": "r²SCAN+rVV10", "program": "dft", "energy_above_hull_meV_per_atom": 0, "magnetic_order": "none"}, "notes_on_the_results": {"notes": ["More than 3.5 Å below the face, neighbouring atoms move 0.6 Å against each other as the slab relaxes, so it may no longer be a piece of this crystal. So its figures are unreliable, and none is given as a value."], "on_the_method": {"known_error": "None applies, since it gives no value."}}, "run_times": {"this_property": ["The learned potential PET-OMat, first guess at the structure, which DFT may not use (18 atoms): 8 s on 4 vCPUs (AMD EPYC).", "The learned potential PET-OMat, screening and relaxations of candidate slabs, 4 runs (at most 128 atoms): from 68 s (1 face) to 8.6 min (14 faces) on 16 vCPUs (AMD EPYC), summing to 14 min.", "r²SCAN+rVV10 relaxation in a fixed cell, 11 runs (cell with vacuum): from 36 s (36 atoms, 4 k-points, 6 steps) to 8.2 min (144 atoms, 4 k-points, 8 steps) on 16 vCPUs (AMD EPYC), summing to 28 min.", "r²SCAN+rVV10 single point, 23 runs: from 18 s (18 atoms, 84 k-points) to 4.8 min (144 atoms, 6 k-points, cell with vacuum) on 16 vCPUs (AMD EPYC), summing to 41 min.", "r²SCAN+rVV10 single point, 5 runs: from 34 s (18 atoms, 30 k-points) to 43 s (18 atoms, 48 k-points) on 4 vCPUs (AMD EPYC), summing to 3.1 min.", "r²SCAN+rVV10 single point with band energies, 4 runs (cell with vacuum): from 2.9 min (54 atoms, 10 k-points, bands at 21 k-points) to 12 min (144 atoms, 6 k-points, bands at 9 k-points) on 16 vCPUs (AMD EPYC), summing to 27 min.", "r²SCAN+rVV10 single point with band energies, 2 runs (18 atoms, bands at 1 k-point): 23 s (20 k-points) and 34 s (40 k-points) on 4 vCPUs (AMD EPYC).", "HSE06 single point with band energies (18 atoms, 40 k-points, bands at 2 k-points): 65 s on 32 vCPUs (AMD EPYC).", "HSE06 single point, 2 runs (cell with vacuum): 57 s (36 atoms, 3 k-points) and 2.6 min (90 atoms, 1 k-point) on 16 vCPUs (AMD EPYC).", "Together these used 31 vCPU-hours.", "These runs were for 8 cuts of its faces together."]}}